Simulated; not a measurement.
{"formula": "FeGa3", "space_group": "P4_2/mnm", "property": "core-level shift in X-ray photoemission", "of": {"line": "Fe 2p", "reference": "LaFePO, in space group 129"}, "method": {"name": "r²SCAN without spin–orbit coupling, with a core electron taken out of one atom in a supercell of 32 atoms, and the valence electrons relaxed (ΔSCF). Our own script subtracts the reference crystal's result", "program": "VASP 6.6.1, with our DFT code and pydefect 0.10.1 for a charged supercell's images", "known_error": "In our tests on 31 lines of mostly covalent crystals with a gap and no oxygen or halogen, it missed the measured shifts by 0.3 eV on average, usually too high, and by about 0.9 in diamond, AlN and ZnS, while in ionic oxides most shifts were about 1 eV too high."}, "notes": ["The hole leaves the supercell charged. The screening part includes a correction of +0.12 eV for its periodic images, with the electrons' permittivity of 22.1 to 22.2 that our DFT code gives in r²SCAN.", "Counted from the valence band's top, as the known error's measurements of such crystals are too, a shift tells as much of that top as of the atom's charge. Counted from the Fermi level, as most spectra are, the line would lie higher by up to that top's real distance from the conduction band. The top is r²SCAN's, whose error differs between kinds of state, so a small shift between two crystals with unlike tops may be the functional's.", "A positive shift is a higher binding energy than the reference's. The initial-state part is from the level's depth in the ground state, and the screening part is positive where the hole is screened less well than in the reference. Satellites, vibrations and surfaces are left out.", "The level's depth is from the crystal's own cell, and the screening part from two runs of the supercell with the same settings, with the hole and without. There the hole's atom is a species of its own, and the others may have softer PAW files.", "The reference was calculated at its structure as relaxed in r²SCAN.", "The remaining notes are on the crystal's structure and ground state.", "In an intermetallic compound, boride, carbide or silicide of a transition metal, the gap in r²SCAN can be too wide as well as too narrow."], "structure": {"cell": {"a": 6.185, "c": 6.495}, "sites": [["Fe", "4f", 0.157, 0.157, 0], ["Ga", "4c", 0, 0.5, 0], ["Ga", "8j", 0.3447, 0.3447, 0.2637]], "relaxed_in": "r²SCAN", "starting_structure": "a measured one from the Crystallography Open Database"}, "values": {"binding_energy_from_the_valence_band_top_eV": 706.64, "binding_energy_shift_eV": -0.16, "initial_state_part_eV": -0.41, "screening_part_eV": 0.25, "counted_from": "the valence band's top", "reference_counted_from": "the Fermi level"}, "ground_state": {"method": "r²SCAN", "program": "our DFT code", "energy_above_hull_meV_per_atom": 0, "magnetic_order": "none"}, "run_times": {"this_property": ["Our DFT code, r²SCAN DFPT permittivity and Born charges with their ground state (16 atoms, 128 k-points, 128-point k-mesh for the density and further k-points of its own for the field's response): 21 s on 16 vCPUs (AMD EPYC).", "pydefect, image-charge correction: 3 s on 4 vCPUs (AMD EPYC).", "Its runs, timed or not, include those on its reference."]}}